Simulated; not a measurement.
{"formula": "SrAgZn2In", "space_group": "Imm2", "property": "orbital make-up of the electronic states", "method": {"name": "r²SCAN, with Löwdin's projections of the states", "program": "our DFT code", "known_error": "In our tests on 61 crystals, our DFT code and VASP agreed within 0.05 eV on a centre and 1 point on a share nine times in ten, but another choice of orbitals often changes a share by 10 to 60% of itself, and typically moves a centre by 0.1 eV, or by 0.3 for an early metal's d and 0.7 for a metal's p."}, "notes": ["Our DFT code projects the states on free atoms' orbitals, made orthogonal by Löwdin's method, and our own script averages over energy, so counts and shares are approximate.", "A shell's centre is the mean energy of the middle 80% of its filled states, over all its element's atoms, and its marks are the means around their 10% and 90% points. Its count includes its share of the bonds, so a formally empty shell has one too.", "In our tests against measurement (in arXiv:1505.05245 and arXiv:2007.11150), r²SCAN put the d states of Zn and Cd 1.6 to 3.2 eV too high.", "Energies are from the Fermi level, and states are counted down to −12 eV, or −17 for Zn 3d, In 5s and In 5p. A shell may have gaps between its marks, so its centre is a mean and needn't be a level. Weight in a distant band can pull a mark far out, and the centre too.", "Densities of states are of both spins, and are converged to about 5%, except beside narrow peaks and in dips. Those at the Fermi level are averaged over about 0.1 eV, so beside a steep edge they take in its tail.", "The rest of the states lies in shells that aren't named, such as most elements' outer s, or in no orbital, as between the atoms. Most metals' empty p shells aren't projected on, so their neighbours' counts and shares take in part of that weight.", "The empty d shell of Sr is projected on for the shares, and not for the counts.", "The d shell of Sr is wide enough to take in part of the neighbours' states, so its weight at the Fermi level can be too high.", "These states are calculated without spin–orbit coupling, which would split In 5p."], "structure": {"cell": {"a": 4.431, "b": 4.397, "c": 11.639}, "sites": [["Sr", "2a", 0, 0, 0], ["Ag", "2a", 0, 0, 0.389], ["Zn", "2a", 0, 0, 0.6132], ["Zn", "2b", 0, 0.5, 0.2413], ["In", "2b", 0, 0.5, 0.7474]], "relaxed_in": "r²SCAN", "starting_structure": "a calculated one from the Alexandria database"}, "values": {"filled_shells": {"Ag 4d": {"electrons_per_atom": 9.8, "centre_eV": -5.13, "lower_mark_eV": -5.7, "upper_mark_eV": -4.5}, "Zn 3d": {"electrons_per_atom": 10.0, "centre_eV": -7.38, "lower_mark_eV": -7.7, "upper_mark_eV": -7.1}, "In 5s": {"electrons_per_atom": 1.6, "centre_eV": -5.5, "lower_mark_eV": -8.2, "upper_mark_eV": -1.8}, "In 5p": {"electrons_per_atom": 3.2, "centre_eV": -2.41, "lower_mark_eV": -6.2, "upper_mark_eV": -0.3}}, "states_at_the_fermi_level_per_eV_per_atom": 0.49, "mean_states_per_eV_per_atom_in_ranges_from_the_fermi_level": {"−1.5 to 0 eV": 0.42, "−0.3 to 0 eV": 0.56, "0 to 0.3 eV": 0.45, "0 to 1.5 eV": 0.38}, "shares_at_the_fermi_level_percent": {"Sr 4d": 32, "In 5p": 28, "In 5s": 2, "Ag 4d": 2, "Zn 3d": 1, "the rest": 35}, "states_at_the_fermi_level_per_eV_per_atom_of_its_element": {"Sr 4d": 0.77, "Ag 4d": 0.05, "Zn 3d": 0.008, "In 5s": 0.052, "In 5p": 0.69}}, "ground_state": {"method": "r²SCAN", "program": "our DFT code", "energy_above_hull_meV_per_atom": 71, "magnetic_order": "none"}, "notes_on_the_results": {"notes": ["Within 1.5 eV of the Fermi level the density of states, per eV and atom and averaged over about 0.1 eV, is highest (0.58) at −0.20 eV. It stays above half of that from −1.78 to +1.43 eV, which reaches beyond those 1.5 eV. Within 1.5 eV of the Fermi level it is lowest (0.27) at the upper end of that range."]}, "run_times": {"this_property": ["Our DFT code, r²SCAN single point with density of states, 2 runs (5 atoms, 9×9×9 k-mesh, 16×16×16 k-mesh for the density of states): 32 to 35 s each on 16 vCPUs (AMD EPYC).", "Of these, the runs added for the analysis of the shells (methods run: r²SCAN) used 8.5 vCPU-minutes.", "Of these, the runs added for the analysis of the Fermi level (methods run: r²SCAN) used 9.3 vCPU-minutes.", "A calculation may also rest on runs that weren't added for it."]}}